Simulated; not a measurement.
{"formula": "Sr3Ca4Zn", "space_group": "P4/mmm", "property": "magnetic moments under pressure", "method": {"name": "r²SCAN, from cells of slightly less and more volume with the shape and atoms relaxed, at 0 K", "program": "dft", "known_error": "In our tests of r²SCAN on three strongly magnetic metals, the net moment's fall with pressure was within 12% of the measured one in two of them, but three times too small in YFe₂, and in 29 crystals whose d ln m/d ln V was 1 or more, another meta-GGA found no magnetic order in half, and typically differed by a factor of two in the rest."}, "caution": "Some of these results are doubtful; see the notes after them.", "values": {"log_moment_slope_with_log_volume": -0.57, "hydrostatic_bulk_modulus_GPa": 17.1}, "structure": {"cell": {"a": 3.897, "c": 22.437}, "sites": [["Sr", "1a", 0, 0, 0], ["Sr", "2g", 0, 0, 0.2813], ["Ca", "2h", 0.5, 0.5, 0.1405], ["Ca", "2h", 0.5, 0.5, 0.4232], ["Zn", "1b", 0, 0, 0.5]], "relaxed_in": "r²SCAN", "starting_structure": "a calculated one from the Alexandria database"}, "ground_state": {"method": "r²SCAN", "program": "dft", "energy_above_hull_meV_per_atom": 41, "magnetic_order": "ferromagnetic", "kind_of_order_is_decided_in_this_method": false}, "notes_on_the_results": {"notes": ["With 2% less and more volume (steps of 0.02 in ln V), and the shape and atoms relaxed, in the same magnetic order, the pressure changes by +0.35 and −0.33 GPa, which is a bulk modulus of 17.1 GPa. Each 1% of volume changes a by 0.37% and c by 0.27%.", "The integral of the spin density's size, which is 0.35 μB per atom, changes by +1.15% when squeezed and by −1.14% when stretched, so d ln m/d ln V is −0.57. The net moment changes by −0.008 and +0.009 μB per formula unit.", "Its elastic constants didn't settle whether the structure is mechanically stable, and these results are for it with its symmetry kept.", "The remaining notes are on the crystal's structure and ground state.", "The magnetic order is undecided, since no order with opposed spins was tried. DFT often gives a metal weak moments that the real one lacks, so this one's may not be real."]}, "run_times": {"this_property": ["r²SCAN relaxation in a fixed cell, 7 runs (8 atoms, 324 k-points, spin-polarised): from 21 s (1 step) to 57 s (2 steps) on 16 vCPUs, summing to 3.3 min."]}}